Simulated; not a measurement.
{"formula": "AgCd2AlS4", "space_group": "I-42m", "property": "point defect", "of": {"defect": "Al on Cd's site"}, "method": {"name": "r²SCAN supercell at one k-point, searched from several starting structures in PBEsol, corrected for its size, and set against HSE06's band edges", "program": "VASP 6.6.1, with our DFT code for the band edges and the permittivity, and pydefect 0.10.1 for the correction"}, "notes": ["Charges from +1 to −1 were calculated, in a supercell of 48 atoms whose images lie 10.7 Å apart. There, at one mean-value k-point, away from Γ, VASP relaxed ten defect structures with PBEsol, and then, with r²SCAN, the best at each charge that the defect held. A relaxation stops, often at its first step in the second functional, once it is predicted to gain under 4 meV more in the first or 8 meV in the second, and that gain is counted. One that runs out of steps may have up to 50 meV left. The size correction (after Kumagai and Oba) uses a static permittivity of 8.3 to 8.6 by axis.", "The remaining notes are on the crystal's structure and ground state.", "r²SCAN puts Cu's and Ag's filled d levels too high, so such a compound's gap is typically 0.6 to 1.1 eV too narrow, and can close."], "caution": "Some of these results are doubtful; see the notes after them.", "values": {"host_band_gap_eV": 2.47, "stable_charges": [1, 0], "transition_levels": [{"charges": "+1/0", "above_valence_band_eV": 2.43, "below_conduction_band_eV": 0.04, "kind": "shallow donor"}], "formation_energy_with_fermi_level_at_valence_band_top_eV": {"+1": -1.14, "0": 1.29}, "formation_energy_with_fermi_level_in_mid_gap_eV": 0.1, "growth_for_these_energies": {"favours_the_defect": "most", "chemical_potentials_from_elements_at_0_K_eV": {"Al": -2.07, "Cd": -0.83}, "in_equilibrium_with": ["elemental Ag", "solid CdS from the Materials Project", "solid AgAlS₂ from the Materials Project", "solid CdAl₂S₄ from the Materials Project"]}, "opposite_growth": {"chemical_potentials_from_elements_at_0_K_eV": {"Al": -3.41, "Cd": -1.58}, "in_equilibrium_with": ["solid CdS from the Materials Project", "solid AgAlS₂ from the Materials Project", "solid AgS₂ (structure by analogy)", "solid Ag₂S from the Materials Project"], "adds_to_formation_energy_eV": 0.59}}, "structure": {"cell": {"a": 5.818, "c": 10.997}, "sites": [["Ag", "2a", 0, 0, 0], ["Cd", "4d", 0, 0.5, 0.25], ["Al", "2b", 0, 0, 0.5], ["S", "8i", 0.2271, 0.2271, 0.3843]], "relaxed_in": "r²SCAN", "starting_structure": "a calculated one, made by putting other elements into a structure from the Materials Project or the Crystallography Open Database and relaxing it with the learned potential PET-OMat"}, "ground_state": {"method": "r²SCAN", "program": "our DFT code", "energy_above_hull_meV_per_atom": 0, "magnetic_order": "none"}, "notes_on_the_results": {"notes": ["Aligned by the mean electrostatic potential, HSE06's valence-band top lies 0.52 eV below r²SCAN's, and its conduction-band bottom 0.17 eV above r²SCAN's, whose gap is 1.79 eV with the supercell's settings. Unless it is said below, a deep level stays put while those edges move, so its depth changes by that edge's shift.", "The level (+1/0) is shallow: no deeper state of its electron was found by a search that began in PBEsol, and a hydrogen-like model with a calculated band mass of 0.21 free-electron masses binds it by roughly 0.04 eV.", "At a charge of +1, it has 4 S at 2.29 Å, where Cd had 4 S at 2.54 Å.", "At a charge of −1 the extra electrons spread widely from each of the search's usual starting structures that settled in PBEsol, whose conduction band lies too low. So three distorted starting structures were relaxed again at a k-point where that band lies 0.79 eV higher. The lowest structure that kept those electrons localised was relaxed in r²SCAN at the usual k-point, and kept them there too.", "With the Fermi level at the valence-band top, the formation energy is 5.05 eV at a charge of −1. By these runs that charge is never stable, and in a larger cell the defect may not keep it.", "With the Fermi level less than 1.14 eV above the valence-band top its energy is below zero, so it would form until it had pushed the Fermi level back.", "Only the nearest neighbours are listed, so longer bonds may be left out. HSE06 often makes so wide a gap too narrow, by a few tenths of an eV or, in the widest, by over 2 eV, so levels may lie further from one edge or both than is given, and one just inside the true gap may be missed. The edges' error also passes into the formation energies of charged states, and of those with a shallow or localised carrier."], "on_the_method": {"known_error": "This sort of defect wasn't checked systematically, but donors' levels deeper than 0.1 eV were 0.4 eV from measured ones on average, and anion vacancies' 0.6 eV; formation energies were 0.5 eV off for Schottky and Frenkel pairs, nearly all in halides, and a like calculation of neutral oxygen vacancies was 0.8 eV off."}}, "run_times": {"this_property": ["Our DFT code, r²SCAN single point (8 atoms, 75 k-points): 7 s on 4 vCPUs (AMD EPYC).", "Our DFT code, HSE06 single point with band energies (8 atoms, 75 k-points, bands at 2 k-points): 58 s on 16 vCPUs (AMD EPYC).", "Our DFT code, r²SCAN single point with band energies (8 atoms, 5×5×5 k-mesh, bands at 4 k-points): 8 s on 4 vCPUs (AMD EPYC).", "Our DFT code, r²SCAN DFPT Γ-point phonons, permittivity and Born charges with their ground state (8 atoms, 75 k-points, further k-points of its own for the field's response): 75 s on 4 vCPUs (Intel Xeon 6975P-C).", "pydefect, finite-size charge corrections, 10 runs: 2 s each on 4 vCPUs (AMD EPYC), summing to 20 s.", "Its runs, timed or not, include those on the perfect crystal, and any on an element, but not those behind its hull of competing phases."]}}